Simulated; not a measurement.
{"formula": "PtSbP", "space_group": "P2_1/c", "property": "Bader charges", "method": {"name": "r²SCAN, with Bader's analysis of the density", "program": "our DFT code", "known_error": "In our tests on over 100 crystals, our DFT code's and VASP's mean charges of an element differed by 0.01 e in the median, and by about 0.3 e at most, in perchlorates, where our DFT code's match a calculation with all the electrons."}, "notes": ["A Bader charge is not an oxidation state: in a salt it's usually smaller, and in an alloy it also counts how the atoms share the space.", "Our own script averages the atoms' charges, and gives any maximum of the density on a bond between two like atoms of a non-metal or metalloid to those atoms.", "Electrons between the atoms, as in an electride, count as an atom's unless the density has a maximum there.", "The values leave out spin–orbit coupling."], "caution": "The crystal's structure or ground state is in some doubt; see the notes after the results.", "values": {"mean_charges_e": {"Pt": -0.54, "Sb": 0.64, "P": -0.1}, "mean_basin_volumes_Å3": {"Pt": 20.4, "Sb": 21.5, "P": 17.4}}, "structure": {"cell": {"a": 6.307, "b": 6.125, "c": 6.3, "beta": 103.03}, "sites": [["Pt", "4e", 0.2271, 0.0187, 0.2416], ["Sb", "4e", 0.3455, 0.6197, 0.154], ["P", "4e", 0.1386, 0.125, 0.8603]], "relaxed_in": "r²SCAN", "starting_structure": "a calculated one from the Alexandria database"}, "ground_state": {"method": "r²SCAN", "program": "our DFT code", "energy_above_hull_meV_per_atom": 104, "magnetic_order": "none"}, "notes_on_the_results": {"notes": ["The remaining notes are on the crystal's structure and ground state.", "Another structure of this formula, one built by analogy with a form of PtBiSb, in space group P2_13, lies 22 meV per atom below the crystal."]}, "run_times": {"this_property": ["Our DFT code, r²SCAN single point with Bader charges (12 atoms, 384 k-points): 9 s on 16 vCPUs (AMD EPYC)."]}}